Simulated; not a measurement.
{"formula": "MgMo2O7", "space_group": "P2_1/c", "property": "Bader charges", "method": {"name": "r²SCAN, with Bader's analysis of the density", "program": "our DFT code", "known_error": "In our tests on over 100 crystals, our DFT code's and VASP's mean charges of an element differed by 0.01 e in the median, and by about 0.3 e at most, in perchlorates, where our DFT code's match a calculation with all the electrons."}, "notes": ["Sites are numbered by element in the order of the structure's list, and are given only where an element's atoms differ by 0.05 e or more.", "A Bader charge is not an oxidation state: in a salt it's usually smaller, and in an alloy it also counts how the atoms share the space.", "Our own script averages the atoms' charges, and gives any maximum of the density on a bond between two like atoms of a non-metal or metalloid to those atoms.", "The remaining notes are on the crystal's structure and ground state.", "In a wide-gap oxide of Ti, V, Nb, Ta, Mo or W, the gap in r²SCAN is typically 0 to 15% below the measured edge of absorption, by our tests."], "structure": {"cell": {"a": 8.139, "b": 5.707, "c": 15.036, "beta": 114.98}, "sites": [["Mg", "4e", 0.0145, 0.1273, 0.4101], ["Mo", "4e", 0.2468, 0.6262, 0.3633], ["Mo", "4e", 0.2915, 0.134, 0.1276], ["O", "4e", 0.1103, 0.6134, 0.2388], ["O", "4e", 0.1391, 0.1342, 0.565], ["O", "4e", 0.1769, 0.6303, 0.5966], ["O", "4e", 0.1945, 0.1085, 0.9217], ["O", "4e", 0.1975, 0.619, 0.9089], ["O", "4e", 0.3533, 0.1753, 0.2495], ["O", "4e", 0.4928, 0.6274, 0.3908]], "relaxed_in": "r²SCAN", "starting_structure": "a measured one from the Crystallography Open Database"}, "values": {"mean_charges_e": {"Mg": 1.78, "Mo": 2.76, "O": -1.04}, "charges_of_unlike_sites_e": {"O1": -1.03, "O2": -1.17, "O3": -1.02, "O4": -1.07, "O5": -1.01, "O6": -0.88, "O7": -1.12}, "mean_basin_volumes_Å3": {"Mg": 4.7, "Mo": 11.2, "O": 17.8}}, "ground_state": {"method": "r²SCAN", "program": "our DFT code", "energy_above_hull_meV_per_atom": 6, "magnetic_order": "none"}, "notes_on_the_results": {"notes": ["The basins leave out 4% of the cell, where the density is under 0.001 electrons per bohr³."]}, "run_times": {"this_property": ["Our DFT code, r²SCAN single point with Bader charges (40 atoms, 72 k-points): 19 s on 16 vCPUs (AMD EPYC)."]}}